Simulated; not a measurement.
{"step": "CHCHCHCHC* → CHCCHCHC* + H*", "face": "Ru(10-11)", "about": "Part of a network of reactions for the thermal atomic layer deposition of Ru on itself. The slab was cut from the crystal at rev-vdW-DF2's lattice (a = 2.711, c = 4.276 Å), and is 6.5 Å thick, with its lowest 50% of atoms held. In rev-vdW-DF2 its surface energy is 10% above that of the lowest face that was tried, (0001). In rev-vdW-DF2's tests of this slab with Cl, CO and an adatom, a finer k-mesh than the energies' moved an energy of adsorption by up to 0.02 eV (1.0%), a wider cell (where the site was the same) by 0.008 eV (0.4%), and more held layers by 0.09 eV (4.8%), where the percentages are of those energies' mean size.", "method": "Plane-wave PAW DFT in our DFT code. rev-vdW-DF2 made the structures and vibrations, from starts that learned potentials proposed, and r²SCAN+rVV10, optB88-vdW and RPBE are single points on those structures. optB88-vdW is close kin to rev-vdW-DF2, so their agreement shows little, and RPBE has no dispersion, so it binds large fragments too weakly. A star marks what is adsorbed. Each fragment is alone in its cell on a clean face, where a film that grows is crowded and rough. Energies are electronic, with no zero-point energy unless they say so. The slab is Ru56, with its lowest 28 atoms held, in a cell of 0.93 nm² by 22.5 Å, with a dipole correction. Its k-mesh is 2×2 shifted for structures and 3×3 for energies, which are extrapolated from a Gaussian smearing of 0.2 eV. Each energy had a search for lower electronic states. rev-vdW-DF2's also tested for a magnet, and the other methods have spin only where it found one. Wavenumbers are with the slab held still, so by the reduced mass the stretch of a bond to one of its atoms is too low, by up to about half where that atom is much the lighter. Reactants and products are each at their lowest found, and apart, from runs that aren't among those timed here. Atoms count as bonded within 1.22 times the sum of their covalent radii plus 0.1 Å, and hollows of different stacking aren't told apart.", "search": "The learned potential PET-MAD began 18 scans and 40 guesses with the bonds half made, and refined the lowest, which it also tried at 24 other places. Another learned potential climbed from 32 copies of the lowest tops. DFT tried 4 of the lowest paths, and a lower one may exist. Moves between sites and conformers are taken to be faster than the step. One calculator jumped between all these structures, which is the likely cause of any warning on its trajectory's energy.", "known_errors": ["Against 15 barriers of small molecules on Ru, Rh, Ir and NiAl, derived from measurements (three are those of functionals that match molecular beams, one of them RPBE), the mean absolute error was 0.41 eV (46% of the mean size) in rev-vdW-DF2, 0.50 (55%) in r²SCAN+rVV10, 0.35 (39%) in optB88-vdW and 0.16 (18%) in RPBE. On average rev-vdW-DF2 put the 7 from the gas 0.56 eV (77%) too low, the 5 splittings on the surface 0.29 eV (31%) too low and the 3 recombinations 0.28 eV (22%) too high. In rev-vdW-DF2, 29 differences between them of over 0.2 eV (0.87 on average) were 58% off, and 86% had the right sign. So rev-vdW-DF2 missed our pass mark (0.2 eV and 25%, with differences under 50% off and 85% right in sign). RPBE met it. Trends between faces are barely tested. No measured case had a halogen, a precursor or a large ligand, or was on Mo or a silicide.", "A random 162 steps were searched again on PET-MAD alone, about three times as hard and from another seed. In rev-vdW-DF2 its top was over 0.1 eV lower (about 14% of a typical barrier) in 24, and that much higher in 11. Only 10 of the lower ones were converged saddles that lead to the products, and those were at most 0.5 eV lower.", "As a test of the program alone, VASP made r²SCAN+rVV10 single points on the same structures for 1099 steps of smaller fragments without spin. Its barriers differed from our DFT code's by a mean 0.004 eV (0.6% of their mean size), and by at most 0.03."], "outcome": "The top is a saddle that was converged on DFT's forces, with a negative curvature along its mode. DFT relaxations from its two sides gave the structures before and after it. Those could stop at 0.05 eV/Å, so either may be a shelf and no true minimum. The saddle's mode hardly changes the reacting C–H distance, so it's mainly another motion, such as a turn, a slide or an approach to the slab.", "top_above_the_reactants_eV": {"rev-vdW-DF2": 0.79, "r²SCAN+rVV10": 0.81, "optB88-vdW": 0.8, "RPBE": 0.79, "range": "0.02 eV, 3% of their mean size (0.02 eV without RPBE)"}, "reaction_energy_eV": {"rev-vdW-DF2": -0.1, "r²SCAN+rVV10": -0.09, "optB88-vdW": -0.07, "RPBE": -0.1, "range": "0.03 eV, of values near zero (0.03 eV without RPBE)", "signs": "agree"}, "rates": {"about": "By transition-state theory, at kT/h over the highest in free energy of the top and the two sides, with no tunnelling, diffusion or count of equivalent paths. Where two fragments meet, a constant is per site, and is to be multiplied by both coverages. The adsorbate's atoms vibrate harmonically on a rigid slab, with imaginary modes and those under 50 cm⁻¹ raised to that, which understates the entropy of what is loosely bound.", "°C": [200, 300, 400], "forward": {"rev-vdW-DF2_zero_point_change_to_the_top_eV": -0.08, "rev-vdW-DF2_prefactor_over_the_top_at_300_°C_per_s": "4.8e+12", "log10_rate_constant_per_s": {"rev-vdW-DF2": [5.1, 6.4, 7.4], "r²SCAN+rVV10": [4.8, 6.2, 7.2], "optB88-vdW": [4.9, 6.3, 7.3], "RPBE": [5.1, 6.4, 7.4], "range": [0.3, 0.2, 0.2], "range_without_RPBE": [0.3, 0.2, 0.2]}}, "backward": {"rev-vdW-DF2_zero_point_change_to_the_top_eV": 0.04, "rev-vdW-DF2_prefactor_over_the_top_at_300_°C_per_s": "4.5e+12", "log10_rate_constant_per_s": {"rev-vdW-DF2": [2.7, 4.5, 5.7], "r²SCAN+rVV10": [2.5, 4.3, 5.5], "optB88-vdW": [2.9, 4.6, 5.8], "RPBE": [2.7, 4.5, 5.7], "range": [0.4, 0.3, 0.3], "range_without_RPBE": [0.4, 0.3, 0.3]}}}, "in_rev-vdW-DF2": {"apart": {"CHCHCHCHC*": "C to 4 Ru; C to 1 Ru (×3); C to 3 Ru", "CHCCHCHC*": "C to 4 Ru; C to 1 Ru (×2); C to 2 Ru (×2)", "H*": "H to 3 Ru"}, "along_the_path": {"before": {"eV_against_the_top_on_the_structures_mesh": -0.11, "parting_C6–H7_Å": 1.17, "bonded": "C to 3 Ru; C to 1 Ru (×2); C to 2 Ru (×2); H to 1 Ru"}, "top": {"eV_against_the_top_on_the_structures_mesh": 0.0, "parting_C6–H7_Å": 1.25, "bonded": "C to 3 Ru (×2); C to 1 Ru (×2); C to 2 Ru; H to 1 Ru"}, "after": {"eV_against_the_top_on_the_structures_mesh": -0.74, "parting_C6–H7_Å": 3.17, "bonded": "C to 3 Ru; C to 1 Ru (×2); C to 2 Ru (×2); H to 3 Ru"}}, "at_the_top": {"bonds_to_the_slab_Å": {"C1–Ru(s)": [2.0, 2.0, 2.12], "C2–Ru(s)": [2.26], "C4–Ru(s)": [2.33], "C6–Ru(s)": [2.12, 2.12], "H7–Ru(s)": [1.8], "C8–Ru(s)": [2.1, 2.18, 2.35]}, "own_bonds_Å": {"C1–C2": 1.42, "C2–H3": 1.09, "C2–C4": 1.45, "C4–H5": 1.09, "C4–C6": 1.44, "C6–H7": 1.25, "C6–C8": 1.44, "C8–H9": 1.1}, "bader_charge_e": -1.05, "bader_charges_e": {"C1": -0.49, "C2": -0.09, "H3": 0.05, "C4": -0.07, "H5": 0.07, "C6": -0.26, "H7": 0.02, "C8": -0.36, "H9": 0.08}, "work_function_eV": {"clean": 5.2, "with_it": 4.49}, "d_band_centre_of_the_bonded_atoms_when_clean_eV": -1.38, "largest_move_of_a_slab_atom_Å": 0.17, "wavenumbers_cm-1": "58i 211 233 319 353 374 448 452 508 529 604 688 703 758 837 930 997 1080 1169 1210 1312 1342 1386 1715 2977 3026 3062", "structure_Å": "C1 0.00 0.00 1.13; C2 -0.63 0.98 1.94; H3 -0.02 1.65 2.56; C4 -2.07 1.05 2.11; H5 -2.46 1.81 2.80; C6 -2.96 0.02 1.66; H7 -2.31 -1.04 1.59; C8 -4.38 0.16 1.50; H9 -5.05 0.29 2.36; Ru(s) -0.61 1.47 -0.27; Ru(s) -0.60 -1.31 -0.26; Ru(s) 1.68 0.05 0.05; Ru(s) -3.27 1.48 0.16; Ru(s) -3.29 -1.38 0.11; Ru(s) -5.48 0.05 -0.29"}}, "run_times": ["a search for a fragment's poses with the learned potential PET-MAD (65 atoms): 581 s on 16 vCPUs (Intel Xeon).", "a search for a step's saddles with the learned potential PET-MAD (65 atoms): 816 s on 16 vCPUs (AMD EPYC).", "rev-vdW-DF2 search for a saddle and its ends in our DFT code, with the learned potential PET-MAD choosing the steps, 2 runs (65 atoms): 319 to 712 s each on 16 vCPUs (AMD EPYC, Intel Xeon).", "rev-vdW-DF2 relaxation of a slab in our DFT code (56 atoms): 27 s on 16 vCPUs (AMD EPYC).", "rev-vdW-DF2 single point on a slab in our DFT code, with a search for lower electronic states, 3 runs (56 to 65 atoms): 19 to 218 s each on 16 vCPUs (AMD EPYC).", "r²SCAN+rVV10 single point on a slab in our DFT code, with a search for lower electronic states, 2 runs (56 to 65 atoms): 134 to 175 s each on 16 vCPUs (AMD EPYC, Intel Xeon).", "optB88-vdW single point on a slab in our DFT code, with a search for lower electronic states, 2 runs (56 to 65 atoms): 45 to 73 s each on 16 vCPUs (AMD EPYC).", "RPBE single point on a slab in our DFT code, with a search for lower electronic states, 2 runs (56 to 65 atoms): 33 to 65 s each on 16 vCPUs (AMD EPYC, Intel Xeon).", "searches for saddles and their ends with a learned potential, and not DFT (65 atoms): 6 s on one shared H100.", "rev-vdW-DF2 force constants of an adsorbate by finite differences in our DFT code, 2 runs (65 atoms): 297 to 562 s each on 16 vCPUs (AMD EPYC, Intel Xeon)."]}